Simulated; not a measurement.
{"formula": "CaPd2In2", "space_group": "P2_1/m", "property": "electric field gradients and quadrupole couplings", "method": {"name": "r²SCAN", "program": "our DFT code", "known_error": "In our tests on 74 crystals, 83 quadrupole couplings of various elements lay typically 10% from the measured ones, and within 25% four times in five, though small ones can be far off."}, "notes": ["The gradients are for atoms at rest. Vzz is the tensor's principal value of largest size. A coupling is the size of eQVzz/h, for the isotope's tabulated quadrupole moment Q (Stone, IAEA, INDC(NDS)-0833, 2021). A site's number counts its element's sites in the structure's order.", "Spin–orbit coupling is left out, which can move the gradients at and beside In. In our tests it moved some heavy elements' by next to nothing, and Bi's in Bi₂Se₃ by over half."], "caution": "Some of these results are doubtful; see the notes after them.", "values": {"sites": {"Ca": {"Vzz_1e21_V_per_m2": 4.01, "asymmetry": 0.22, "isotope": "43Ca", "quadrupole_coupling_size_MHz": 3.95, "highest_NQR_line_MHz": 0.843}, "Pd1": {"Vzz_1e21_V_per_m2": -2.3, "asymmetry": 0.95, "isotope": "105Pd", "quadrupole_coupling_size_MHz": 36.7, "highest_NQR_line_MHz": 9.79}, "Pd2": {"Vzz_1e21_V_per_m2": 4.74, "asymmetry": 0.25, "isotope": "105Pd", "quadrupole_coupling_size_MHz": 75.6, "highest_NQR_line_MHz": 22.4}, "In1": {"Vzz_1e21_V_per_m2": -11.3, "asymmetry": 0.03, "Vzz_axis": "at 29° to its shortest bond (to Pd)", "isotope": "115In", "quadrupole_coupling_size_MHz": 212, "highest_NQR_line_MHz": 35.3}, "In2": {"Vzz_1e21_V_per_m2": 17.7, "asymmetry": 0.78, "Vzz_axis": "at 76° to its shortest bond (to Pd)", "isotope": "115In", "quadrupole_coupling_size_MHz": 330, "highest_NQR_line_MHz": 52.2}}}, "structure": {"cell": {"a": 5.218, "b": 4.721, "c": 9.043, "beta": 103.09}, "sites": [["Ca", "2e", 0.1889, 0.25, 0.2656], ["Pd", "2e", 0.1203, 0.25, 0.9111], ["Pd", "2e", 0.6892, 0.25, 0.5216], ["In", "2e", 0.2355, 0.25, 0.6304], ["In", "2e", 0.6473, 0.25, 0.9641]], "relaxed_in": "r²SCAN", "starting_structure": "a calculated one from the Alexandria database"}, "ground_state": {"method": "r²SCAN", "program": "our DFT code", "energy_above_hull_meV_per_atom": 45, "magnetic_order": "none"}, "notes_on_the_results": {"notes": ["By Löwdin's projections, In1's p orbital along the axis of Vzz holds 0.81 electrons, and the two across it 0.66 each on average; In2's p orbital along the axis of Vzz holds 0.63 electrons, and the two across it 0.79 each on average. These counts move charge from anions to cations, so they compare only between sites with like neighbours, and to about 0.03 electron. In our tests an imbalance of under 0.2 electron followed the gradient poorly.", "The gradient at Pd1 and Pd2 is what is left of large parts that cancel. In our repeats of gradients over 0.3 × 10²¹ V/m² that passed our other checks, our DFT code's and VASP's sizes differed by over a quarter at 3 of 36 sites of Pd and 12 of 55 of Pt.", "At Ca, Pd1 and Pd2, a coarser mesh of k-points may change the gradient by up to a quarter, or by 0.04 × 10²¹ V/m² where it is small.", "Where the asymmetry is near 1, Vzz's sign and axis say little."]}, "run_times": {"this_property": ["Our DFT code, r²SCAN single point with electric field gradients, 2 runs (10 atoms): 20 s (864 k-points) and 40 s (1,836 k-points) on 16 vCPUs (AMD EPYC).", "Our DFT code, r²SCAN single point (10 atoms, 432 k-points): 21 s on 16 vCPUs (AMD EPYC).", "Together these used 22 vCPU-minutes."]}}